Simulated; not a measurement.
{"formula": "Na3P", "space_group": "P6_3cm", "property": "spin–orbit splittings at the band edges", "method": {"name": "r²SCAN with spin–orbit coupling", "program": "dft", "known_error": "In our tests on 11 semiconductors with no atom heavier than tellurium, r²SCAN's split-off energies were typically 5% under the measured ones (in Carrier and Wei, arXiv:cond-mat/0403409), while its gaps are usually too narrow, and its spin splittings have had only one test against measurement (Sakano et al., arXiv:1205.3005)."}, "notes": ["The bands, and so the gap, were made self-consistent with spin–orbit coupling, with no atom moved."], "values": {"r²SCAN_gap_without_the_coupling_eV": 0.96, "r²SCAN_gap_with_the_coupling_eV": 0.94, "valence_top_at": "Γ", "conduction_bottom_at": "Γ", "valence_spin_splitting_meV": 0, "valence_spin_splitting_coefficient_α_eV_Å": "under 0.05", "conduction_spin_splitting_meV": 0, "conduction_spin_splitting_coefficient_α_eV_Å": "under 0.05"}, "structure": {"cell": {"a": 8.546, "c": 8.766}, "sites": [["Na", "2a", 0, 0, 0], ["Na", "4b", "1/3", "2/3", 0.0542], ["Na", "6c", 0.3056, 0, 0.2046], ["Na", "6c", 0.3579, 0, 0.8662], ["P", "6c", 0.3313, 0, 0.5354]], "relaxed_in": "r²SCAN", "starting_structure": "a guess, made by putting other elements into another crystal's structure, and relaxing or resizing it with learned potentials"}, "ground_state": {"method": "r²SCAN", "program": "dft", "energy_above_hull_meV_per_atom": 0, "magnetic_order": "none"}, "notes_on_the_results": {"notes": ["Without the coupling, neither edge is a threefold level that lies clear of the other bands, so no split-off energy is given.", "Spins at the valence edge: the band's two branches lie within 1 meV of each other. Near Γ they have no splitting that is linear in k, or one with a coefficient under 0.05 eV Å.", "Spins at the conduction edge: the band's two branches lie within 1 meV of each other. Near Γ they have no splitting that is linear in k, or one with a coefficient under 0.05 eV Å.", "The remaining notes are on the crystal's structure and ground state.", "At its size, the gap in r²SCAN is typically 20 to 40% too narrow, by our tests, and can be under half the real one."]}, "run_times": {"this_property": ["r²SCAN+SOC single point with band energies (24 atoms, 48 k-points, with a search for the band edges over many further k-points): 92 s on 16 vCPUs (Intel Xeon)."]}}